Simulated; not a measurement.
{"formula": "SrPt4Ga2Al", "space_group": "R-3m", "property": "orbital make-up of the electronic states", "method": {"name": "r²SCAN, with Löwdin's projections of the states", "program": "our DFT code", "known_error": "In our tests on 61 crystals, our DFT code and VASP agreed within 0.05 eV on a centre and 1 point on a share nine times in ten, but another choice of orbitals often changes a share by 10 to 60% of itself, and typically moves a centre by 0.1 eV, or by 0.3 for an early metal's d and 0.7 for a metal's p."}, "notes": ["Our DFT code projects the states on free atoms' orbitals, made orthogonal by Löwdin's method, and our own script averages over energy, so counts and shares are approximate.", "A shell's centre is the mean energy of the middle 80% of its filled states, over all its element's atoms, and its marks are the means around their 10% and 90% points. Its count includes its share of the bonds, so a formally empty shell has one too.", "Energies are from the Fermi level, and states are counted down to −12 eV, or −17 for Ga 4s, Ga 4p and Al 3p. A shell may have gaps between its marks, so its centre is a mean and needn't be a level. Weight in a distant band can pull a mark far out, and the centre too.", "Densities of states are of both spins, and are converged to about 5%, except beside narrow peaks and in dips. Those at the Fermi level are averaged over about 0.1 eV, so beside a steep edge they take in its tail.", "The rest of the states lies in shells that aren't named, such as most elements' outer s, or in no orbital, as between the atoms. Most metals' empty p shells aren't projected on, so their neighbours' counts and shares take in part of that weight.", "The empty d shell of Sr is projected on for the shares, and not for the counts.", "The d shell of Sr is wide enough to take in part of the neighbours' states, so its weight at the Fermi level can be too high.", "These states are calculated without spin–orbit coupling, which would split Pt 5d."], "structure": {"cell": {"a": 4.283, "c": 27.514}, "sites": [["Sr", "3a", 0, 0, 0], ["Pt", "6c", 0, 0, 0.1387], ["Pt", "6c", 0, 0, 0.4114], ["Ga", "6c", 0, 0, 0.2435], ["Al", "3b", 0, 0, 0.5]], "relaxed_in": "r²SCAN", "starting_structure": "a calculated one from the Alexandria database"}, "values": {"filled_shells": {"Pt 5d": {"electrons_per_atom": 9.1, "centre_eV": -3.57, "lower_mark_eV": -5.7, "upper_mark_eV": -1.8}, "Ga 4s": {"electrons_per_atom": 1.2, "centre_eV": -7.01, "lower_mark_eV": -9.3, "upper_mark_eV": -2.2}, "Ga 4p": {"electrons_per_atom": 2.3, "centre_eV": -3.61, "lower_mark_eV": -7.1, "upper_mark_eV": -0.6}, "Al 3p": {"electrons_per_atom": 2.1, "centre_eV": -5.21, "lower_mark_eV": -8.8, "upper_mark_eV": -1.0}}, "states_at_the_fermi_level_per_eV_per_atom": 0.41, "mean_states_per_eV_per_atom_in_ranges_from_the_fermi_level": {"−1.5 to 0 eV": 0.41, "−0.3 to 0 eV": 0.39, "0 to 0.3 eV": 0.32, "0 to 1.5 eV": 0.3}, "shares_at_the_fermi_level_percent": {"Pt 5d": 27, "Ga 4p": 22, "Sr 4d": 17, "Al 3p": 7, "Ga 4s": 3, "the rest": 23}, "states_at_the_fermi_level_per_eV_per_atom_of_its_element": {"Sr 4d": 0.57, "Pt 5d": 0.22, "Ga 4s": 0.054, "Ga 4p": 0.35, "Al 3p": 0.24}}, "ground_state": {"method": "r²SCAN", "program": "our DFT code", "energy_above_hull_meV_per_atom": 117, "magnetic_order": "none"}, "notes_on_the_results": {"notes": ["Within 1.5 eV of the Fermi level the density of states, per eV and atom and averaged over about 0.1 eV, is highest (0.70) at the lower end of that range. Within 1.5 eV of the Fermi level it is lowest (0.22) at +0.60 eV."]}, "run_times": {"this_property": ["Our DFT code, r²SCAN single point with density of states, 2 runs (8 atoms, 10×10×10 k-mesh, 18×18×18 k-mesh for the density of states): 18 to 23 s each on 16 vCPUs (AMD EPYC).", "Of these, the runs added for the analysis of the shells (methods run: r²SCAN) used 6.1 vCPU-minutes.", "Of these, the runs added for the analysis of the Fermi level (methods run: r²SCAN) used 4.8 vCPU-minutes.", "A calculation may also rest on runs that weren't added for it."]}}